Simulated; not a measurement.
{"formula": "Sc4GeTe2S", "space_group": "P2/m", "property": "electric field gradients and quadrupole couplings", "method": {"name": "r²SCAN", "program": "dft", "known_error": "In our tests on 74 crystals, 83 quadrupole couplings of various elements lay typically 10% from the measured ones, and within 25% four times in five, though small ones can be far off."}, "notes": ["The gradients are for atoms at rest. Vzz is the tensor's principal value of largest size. A coupling is the size of eQVzz/h, for the isotope's tabulated quadrupole moment Q (Stone, IAEA, INDC(NDS)-0833, 2021). A site's number counts its element's sites in the structure's order.", "Spin–orbit coupling is left out, which can move the gradients at and beside Te. In our tests it moved some heavy elements' by next to nothing, and Bi's in Bi₂Se₃ by over half."], "caution": "Some of these results are doubtful; see the notes after them.", "values": {"sites": {"Sc1": {"Vzz_1e21_V_per_m2": -1.69, "asymmetry": 0.12, "Vzz_axis": "towards a neighbouring Ge", "isotope": "45Sc", "quadrupole_coupling_size_MHz": 8.99, "highest_NQR_line_MHz": 1.92}, "Sc2": {"Vzz_1e21_V_per_m2": 1.99, "asymmetry": 0.21, "Vzz_axis": "along its bonds to S and Te", "isotope": "45Sc", "quadrupole_coupling_size_MHz": 10.6, "highest_NQR_line_MHz": 2.26}, "Ge": {"Vzz_1e21_V_per_m2": 0.73, "asymmetry": 0.09, "isotope": "73Ge", "quadrupole_coupling_size_MHz": 3.45, "highest_NQR_line_MHz": 0.575}, "Te1": {"Vzz_1e21_V_per_m2": 5.29, "asymmetry": 0.12}, "Te2": {"Vzz_1e21_V_per_m2": 6.39, "asymmetry": 0.2}, "S": {"Vzz_1e21_V_per_m2": 0.81, "asymmetry": 0.47, "isotope": "33S", "quadrupole_coupling_size_MHz": 1.35, "highest_NQR_line_MHz": 0.701}}}, "structure": {"cell": {"a": 6.822, "b": 3.943, "c": 7.024, "beta": 108.99}, "sites": [["Sc", "2m", 0.2645, 0, 0.7923], ["Sc", "2n", 0.237, 0.5, 0.2137], ["Ge", "1a", 0, 0, 0], ["Te", "1f", 0, 0.5, 0.5], ["Te", "1g", 0.5, 0, 0.5], ["S", "1e", 0.5, 0.5, 0]], "relaxed_in": "r²SCAN", "starting_structure": "a calculated one from the Alexandria database"}, "ground_state": {"method": "r²SCAN", "program": "dft", "energy_above_hull_meV_per_atom": 22, "magnetic_order": "none"}, "notes_on_the_results": {"notes": ["At Ge, Te1, Te2 and S, a coarser mesh of k-points may change the gradient by up to a quarter, or by 0.04 × 10²¹ V/m² where it is small."]}, "run_times": {"this_property": ["r²SCAN single point with electric field gradients, 2 runs (8 atoms): 19 s (1,008 k-points) and 30 s (2,200 k-points) on 16 vCPUs (AMD EPYC)."]}}